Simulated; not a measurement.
{"formula": "ScCoRuGe", "space_group": "F-43m", "property": "band gap", "method": {"name": "HSE06, without phonons or spin–orbit coupling", "program": "dft", "known_error": "In our tests HSE06 closed several narrow gaps, of up to 0.3 eV, and an optical one of 0.75 eV. A zero can also be false where the real crystal has a lower symmetry."}, "notes": ["The remaining notes are on the crystal's structure and ground state.", "r²SCAN puts the magnetic metals Cr, Fe and Co too low in energy beside many of their compounds, so one that has been made can seem unstable, most of all where that element is among its competing phases."], "structure": {"cell": {"a": 6.032}, "sites": [["Sc", "4a", 0, 0, 0], ["Co", "4c", 0.25, 0.25, 0.25], ["Ru", "4d", 0.75, 0.75, 0.75], ["Ge", "4b", 0.5, 0.5, 0.5]], "relaxed_in": "r²SCAN", "starting_structure": "a calculated one from the Open Quantum Materials Database"}, "values": {"band_gap_eV": 0.0}, "ground_state": {"method": "r²SCAN", "program": "dft", "energy_above_hull_meV_per_atom": 163, "band_gap_eV": 0.0, "magnetic_order": "none"}, "notes_on_the_results": {"notes": ["The valence and conduction bands overlap, by at least 0.14 eV."]}, "run_times": {"this_property": ["HSE06 single point with band energies (4 atoms, 7×7×7 k-mesh, bands at 4 k-points): 12 s on 16 vCPUs (AMD EPYC)."]}}